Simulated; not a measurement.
{"step": "TaI2* → TaI* + I*", "covered_by": "C*, 13 in the cell, or 9.3 a nm²", "face": "Al₃Ta(110)", "about": "Part of a network of reactions for the thermal atomic layer deposition of Al3Ta on itself. The slab was cut from the crystal at rev-vdW-DF2's lattice (a = 3.846, c = 8.550 Å), and is 8.1 Å thick, with its lowest 57% of atoms held and Al outermost. In rev-vdW-DF2 it had the lowest surface energy of 23 endings of 9 low-index faces that aren't polar, each in its smallest cell, at chemical potentials midway between those of the film's equilibria with its two neighbouring solids. In rev-vdW-DF2's tests of this slab with Cl, CO and an adatom, a finer k-mesh than the energies' moved an energy of adsorption by up to 0.01 eV (0.7%), a wider cell (where the site was the same) by 0.01 eV (0.6%), and more held layers by 0.04 eV (2.3%), where the percentages are of those energies' mean size.", "method": "Plane-wave PAW DFT in our DFT code. rev-vdW-DF2 made the structures and vibrations, from starts that learned potentials proposed, and r²SCAN+rVV10, optB88-vdW and RPBE are single points on those structures. optB88-vdW is close kin to rev-vdW-DF2, so their agreement shows little. RPBE has no dispersion, so it binds large fragments too weakly, to the slab and to each other. A star marks what is adsorbed. Energies are electronic, with no zero-point energy unless they say so. PET-MAD ran with D3 dispersion. The slab is Al66Ta18, with its lowest 48 atoms held, in a cell of 1.40 nm² by 25 Å, with a dipole correction. Its k-mesh is 2×2 shifted for structures and 3×3 for energies, which are extrapolated from a Gaussian smearing of 0.2 eV. Each energy had a search for lower electronic states. rev-vdW-DF2's also tested for a magnet, and the other methods have spin only where it found one. In a bond or a structure the slab's atoms are marked (s) and the layer's (l), and z is from the slab's highest atom under the layer alone. Atoms count as bonded within 1.22 times the sum of their covalent radii plus 0.1 Å, and hollows of different stacking aren't told apart. Wavenumbers are with the slab held still, so by the reduced mass the stretch of a bond to one of its atoms is too low, by up to about half where that atom is much the lighter. The layer is held still too, so the stretch of a heavy atom's bond to one of its light atoms can be several times too low. The layer's copies are spectators, and whatever the equation names is added to them. Every structure has that same count, which stay whole on the slab but are arranged anew, and its energy is taken against the layer alone, as its own search arranged it, which needn't be the lowest way. What is added can squeeze the spectators into the rest of a small cell, which can cost more than on a wide face at this coverage. Only a metal atom that is added, bare or in a complex, may bond to spectators, and not if one of its ligands is their like. Any other bond to one counts as another species, and so as another step. Whether such a layer would form, or last at a process's temperature, isn't tested here. Each reactant and product is at its lowest found, in a cell of its own with the whole layer.", "the_layer_alone_in_rev-vdW-DF2": {"copies_by_their_bonds": {"C to 4 Al and 1 Ta": 7, "C to 3 Al and 1 Ta": 4, "C to 5 Al and 2 Ta": 1, "C to 4 Al and 2 Ta": 1}, "copies_under_a_slab_atom": 6, "it_rebuilds_the_face": "It moves atoms of the slab by up to about 1.7 Å."}, "search": "The learned potential PET-MAD began 36 scans and 80 guesses with the bonds half made, tried tops in 96 further arrangements of the spectators, and refined the lowest. DFT tried 3 of its lowest paths, and a lower one may exist. Moves between sites, of the spectators too, are taken to be faster than the step.", "known_errors": ["Against 15 barriers of small molecules on Ru, Rh, Ir and NiAl, derived from measurements (three are those of functionals that match molecular beams, one of them RPBE), the mean absolute error was 0.41 eV (46% of the mean size) in rev-vdW-DF2, 0.50 (55%) in r²SCAN+rVV10, 0.35 (39%) in optB88-vdW and 0.16 (18%) in RPBE. On average rev-vdW-DF2 put the 7 from the gas 0.56 eV (77%) too low, the 5 splittings on the surface 0.29 eV (31%) too low and the 3 recombinations 0.28 eV (22%) too high. In rev-vdW-DF2, 29 differences between them of over 0.2 eV (0.87 on average) were 58% off, and 86% had the right sign. So rev-vdW-DF2 missed our pass mark (0.2 eV and 25%, with differences under 50% off and 85% right in sign). RPBE met it. Trends between faces are barely tested. No measured case had a halogen, a precursor or a large ligand, or was on Mo or a silicide.", "In all 26 whole reactions that were checked against tabulated enthalpies (of metal halides, carbonyls and RuO₄), all four methods put the way from the gaseous precursor to the film too far uphill, by a mean 1.6 to 1.9 eV a molecule (47% to 57% of the mean size). Their spread doesn't show this error, and how it's shared among the steps is unknown.", "That check is of clean faces. Among spectators only two values were checked, water's binding among O on Ru and CO's barrier to burning among O on Rh (with 0.44 of a layer, against the measured 0.5), and the mean absolute error was 0.18 eV (20% of the mean size) in rev-vdW-DF2, 0.33 (37%) in r²SCAN+rVV10, 0.18 (21%) in optB88-vdW and 0.27 (30%) in RPBE. These are too few for a pass.", "A lower arrangement may exist. A fragment that is no step's reactant has seldom had such a start.", "Of 161 random states and tops on covered faces, a search twice as long from another seed found one lower by over 0.1 eV for 29 (18%), by 1.12 eV at most, and only a higher one for 25. It found one for 1 of the 2 that had none.", "In 14 random cases with no spin in the narrower cells, VASP's r²SCAN+rVV10 gave the saddles' heights over their two ends within 0.008 eV of this program's on average (1.0% of their mean size), and 0.04 eV at worst."], "outcome": "The top is a saddle that was converged on DFT's forces, with a negative curvature along its mode. DFT relaxations from its two sides gave the structures before and after it. Those could stop at 0.05 eV/Å, so either may be a shelf and no true minimum.", "top_above_the_reactants_eV": {"covered": {"r²SCAN+rVV10": 0.64, "optB88-vdW": 0.5, "RPBE": 0.29}, "clean": {"rev-vdW-DF2": 0.68, "r²SCAN+rVV10": 0.74, "optB88-vdW": 0.65, "RPBE": 0.61}}, "top_above_the_products_eV": {"covered": {"r²SCAN+rVV10": 1.11, "optB88-vdW": 1.13, "RPBE": 0.85}, "clean": {"rev-vdW-DF2": 0.16, "r²SCAN+rVV10": 0.17, "optB88-vdW": 0.14, "RPBE": 0.19}}, "reaction_energy_eV": {"covered": {"rev-vdW-DF2": -0.6, "r²SCAN+rVV10": -0.47, "optB88-vdW": -0.63, "RPBE": -0.56, "range": "0.16 eV, 28% of their mean size (0.16 eV without RPBE)", "signs": "agree"}, "clean": {"rev-vdW-DF2": 0.52, "r²SCAN+rVV10": 0.57, "optB88-vdW": 0.5, "RPBE": 0.42}}, "rise_of_the_top_from_the_clean_face_eV": {"r²SCAN+rVV10": -2.27, "optB88-vdW": -1.8, "RPBE": -2.0, "signs": "agree"}, "rates": {"about": "By transition-state theory, at kT/h over the highest in free energy of the top and the two sides, with no tunnelling, diffusion or count of equivalent paths. Where two fragments meet, a constant is per site, and is to be multiplied by both coverages. The adsorbate's atoms vibrate harmonically on a rigid slab, with imaginary modes and those under 50 cm⁻¹ raised to that, which understates the entropy of what is loosely bound. They leave out the layer's own vibrations and the entropy of its arrangements.", "°C": [200, 300, 400], "forward": {"rev-vdW-DF2_zero_point_change_to_the_top_eV": 0.0, "rev-vdW-DF2_prefactor_over_the_top_at_300_°C_per_s": "1.5e+12", "log10_rate_constant_per_s": {"rev-vdW-DF2": [5.6, 6.8, 7.6], "r²SCAN+rVV10": [5.4, 6.6, 7.4], "optB88-vdW": [6.9, 7.8, 8.4], "RPBE": [9.1, 9.7, 10.0], "range": [3.7, 3.1, 2.6], "range_without_RPBE": [1.5, 1.2, 1.0]}}, "backward": {"rev-vdW-DF2_zero_point_change_to_the_top_eV": -0.01, "rev-vdW-DF2_prefactor_over_the_top_at_300_°C_per_s": "2.2e+12", "log10_rate_constant_per_s": {"rev-vdW-DF2": [-0.5, 1.7, 3.3], "r²SCAN+rVV10": [0.5, 2.6, 4.1], "optB88-vdW": [0.4, 2.5, 4.0], "RPBE": [3.3, 4.9, 6.0], "range": [3.8, 3.2, 2.7], "range_without_RPBE": [1.0, 0.9, 0.8]}}}, "in_rev-vdW-DF2": {"apart": {"TaI2*": "Ta to 5 Al and 1 Ta; I to 1 Al (×2); Ta to a spectator's C (×3)", "TaI*": "Ta to 4 Al and 1 Ta; I to 1 Al; Ta to a spectator's C (×3)", "I*": "I to 2 Al"}, "along_the_path": {"before": {"eV_against_the_top_on_the_structures_mesh": -0.6, "parting_Ta1–I3_Å": 2.92, "bonded": "Ta to 5 Al and 1 Ta; I to 1 Al (×2); Ta to a spectator's C (×3)"}, "top": {"eV_against_the_top_on_the_structures_mesh": 0.0, "parting_Ta1–I3_Å": 5.8, "bonded": "Ta to 5 Al and 1 Ta; I to 1 Al (×2); Ta to a spectator's C (×3)"}, "after": {"eV_against_the_top_on_the_structures_mesh": -0.61, "parting_Ta1–I3_Å": 7.16, "bonded": "Ta to 5 Al and 1 Ta; I to 1 Al; I to 2 Al; Ta to a spectator's C (×3)"}}, "at_the_top": {"bonds_to_the_slab_Å": {"Ta1–Al(s)": [2.6, 2.79, 2.81, 3.0, 3.15], "Ta1–Ta(s)": [2.88], "I2–Al(s)": [2.68], "I3–Al(s)": [2.55]}, "own_bonds_Å": {"Ta1–I2": 3.21}, "bader_charge_e": "not given, as its basins were doubtful", "work_function_eV": {"the_layer_alone": 4.0, "with_it": 4.58}, "wavenumbers_cm-1": "9i 27 35 41 113 127 129 166 174", "to_the_nearest_spectators_Å": ["Ta1–C(l) 2.07", "Ta1–C(l) 2.15", "Ta1–C(l) 2.16"], "structure_Å": "Ta1 0.00 0.00 -0.34; I2 0.83 2.10 1.94; I3 -3.46 -3.37 2.87; Ta(s) -1.72 0.26 -2.65; Al(s) 0.96 0.22 -2.75; Al(s) 0.79 -2.67 -0.15; Al(s) 1.48 2.60 -0.60; Al(s) 2.66 -0.56 0.36; Al(s) -1.11 2.74 -1.45; Al(s) -3.84 -2.25 0.62; C(l) -1.79 1.00 -0.60; C(l) -0.27 -1.51 -1.85; C(l) 1.93 0.67 -1.07"}}, "doubts": ["Some of these results are doubtful; see the notes after them."], "notes_on_the_results": {"doubts": ["TaI2*, with the layer, moves an atom of the slab by about 2.08 Å, so it doesn't simply lie on the face as that was cut.", "TaI2* has a pose 0.57 eV lower in rev-vdW-DF2 that counts as broken, though its Ta–I distance is only 3.78 Å, so its energy depends on where a bond is taken to end.", "In rev-vdW-DF2 3 of 4 starts of TaI2* didn't stay as they were. The lowest of those became TaI* + I*, 0.57 eV below the given state, which may be short-lived.", "TaI*, with the layer, moves an atom of the slab by about 2.09 Å, so it doesn't simply lie on the face as that was cut.", "I*, with the layer, moves an atom of the slab by about 1.76 Å, so it doesn't simply lie on the face as that was cut.", "The top, with the layer, moves an atom of the slab by about 2.2 Å, so it doesn't simply lie on the face as that was cut."]}, "run_times": ["a search for a fragment's layers with the learned potential PET-MAD (102 atoms): 2,537 s on 16 vCPUs (AMD EPYC).", "anneals by molecular dynamics, and relaxations with a learned potential, and not DFT (97 atoms): 112 s on one shared H100.", "relaxations with a learned potential, and not DFT (97 atoms): 2 s on one shared H100.", "rev-vdW-DF2 relaxation of a slab in our DFT code, 5 runs (97 atoms): 92 to 288 s each on 16 vCPUs (AMD EPYC, Intel Xeon).", "rev-vdW-DF2 single point on a slab in our DFT code, with a search for lower electronic states, 6 runs (97 to 100 atoms): 27 to 337 s each on 16 vCPUs (AMD EPYC, Intel Xeon).", "a search for a fragment's poses with the learned potential PET-MAD (87 atoms): 334 s on 16 vCPUs (AMD EPYC).", "a search for a step's saddles with the learned potential PET-MAD, 2 runs (87 to 100 atoms): 853 to 2,261 s each on 16 vCPUs (AMD EPYC, Intel Xeon).", "a search for a fragment's poses among spectators with the learned potential PET-MAD (100 atoms): 888 s on 16 vCPUs (AMD EPYC).", "rev-vdW-DF2 search for a saddle and its ends in our DFT code, with the learned potential PET-MAD choosing the steps (100 atoms): 1,474 s on 16 vCPUs (Intel Xeon).", "r²SCAN+rVV10 single point on a slab in our DFT code, with a search for lower electronic states, 3 runs (97 to 100 atoms): 131 to 309 s each on 16 vCPUs (AMD EPYC, Intel Xeon).", "optB88-vdW single point on a slab in our DFT code, with a search for lower electronic states, 3 runs (97 to 100 atoms): 51 to 84 s each on 16 vCPUs (AMD EPYC, Intel Xeon).", "RPBE single point on a slab in our DFT code, with a search for lower electronic states, 3 runs (97 to 100 atoms): 38 to 48 s each on 16 vCPUs (AMD EPYC).", "rev-vdW-DF2 force constants of an adsorbate by finite differences in our DFT code (100 atoms): 258 s on 16 vCPUs (AMD EPYC)."]}